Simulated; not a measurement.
{"material": "amorphous In₅₄Sn₄₆ oxide", "family": "amorphous oxide semiconductors", "design": {"base": "In", "second": "Sn", "second_percent": 46, "third": null, "third_percent": 0, "fourth": null, "fourth_percent": 0}, "nominal_atomic_percent": {"In": 19.78, "O": 63.37, "Sn": 16.85}, "method": "One cell of this glass, which learned potentials quenched from the melt and DFT then relaxed. One cell's values scatter about the glass's. Springs kept the hot anions from pairing. So fast a quench leaves more disorder than a real glass has, and the composition may really crystallise or unmix. VASP then calculated the cells in r²SCAN+rVV10 at one k-point, without spin. A cell counts as relaxed if no force is over 0.15 eV/Å. A learned potential proposes how the ions follow a strain or a field, and directions in which it slides are pinned. That can leave one cell's modulus a fifth too high. The moduli are Voigt's averages, an upper bound. Neighbours are counted within 1.32 times the cation's usual distance to its three nearest anions, and their means are over the cations. The mean bond length averages each kind of bond's median. The formation energy is from the elements' crystals and molecules, whose runs had their own cutoff and k-meshes, with no correction. The electrons' responses are plain r²SCAN's. ε∞ is from our DFT code, by perturbation theory on a 3×3×3 mesh, with the cells as VASP had relaxed them. The ions' part of κ is VASP's, with Born charges from a finite field at one k-point. The spectrum is VASP's, of independent electrons on a 3×3×3 mesh, with the empty bands raised by HSE06's shift. Tauc's line is fitted where α is 30,000 to 200,000 per cm, and no gap is given where it ends well below the cells' lowest transitions. The index is at 633 nm, from our DFT code's ε∞, with that spectrum's dispersion.", "check_against_measurements": {"summary": "Against measurements on dense films and bulk glasses of oxides and oxynitrides, this method's mean error, and its root-mean-square error in a change, were: density 1% low and 5% (45 cases); Young's modulus 18% low and 21% (29 cases); index 1% high and 3% (34 cases); dielectric constant κ 3% low and 37% (76 cases); Tauc gap 13% low and 23% (31 cases, and 1 with no value). Over amorphous materials of all sorts, they were 1% high and 2% for 50 bond lengths, and 1% high and 13% for 53 coordination numbers. No formation energy or thermal conductivity was compared. Those cases had ε∞ from VASP's finite field at one k-point, so the index and κ with our DFT code's ε∞ haven't been compared with measurements.", "properties": {"density": {"bar": "met", "least_change_taken_as_resolved": "12%"}, "Young's modulus": {"bar": "missed, with an error in a change of 21% (23% among films), against a bar of 11% and 64% for predicting no change", "least_change_taken_as_resolved": "26%"}, "refractive index": {"bar": "missed, with an error in a change of 4.1% among films, against a bar of 3.5% and 19% for predicting no change", "least_change_taken_as_resolved": "7%"}, "dielectric constant κ": {"bar": "missed, with an error in a change of 37% (45% among films), against a bar of 15% and 90% for predicting no change", "least_change_taken_as_resolved": "57%"}, "mean bond length": {"bar": "missed, with an error in a change of 2.7% among films, against a bar of 2% and 22% for predicting no change", "least_change_taken_as_resolved": "4%"}, "mean coordination number": {"bar": "missed, with an error in a change of 13% (15% among films), against a bar of 10% and 69% for predicting no change", "least_change_taken_as_resolved": "17%"}}}, "atoms_in_the_cell": {"In": 20, "O": 64, "Sn": 17}, "density_g_per_cm3": 6.792, "youngs_modulus_gpa": 129.5, "mean_coordination": 5.838, "mean_bond_length_angstrom": 2.124, "formation_energy_ev_per_atom": -1.785, "static_dielectric_constant": 16.471, "refractive_index": 2.171, "bulk_modulus_gpa": 125.352, "shear_modulus_gpa": 48.764, "electronic_dielectric_constant": 4.427, "hse06_gap_between_levels_at_gamma_ev": 2.103, "failures": [], "structure_from_the_learned_potential": {"cubic_cell_side_angstrom": 10.943, "positions_angstrom": {"In": [[3.928, 3.459, 6.66], [1.942, 3.88, 3.652], [8.45, 8.427, 10.456], [10.896, 7.403, 1.956], [1.516, 7.196, 4.982], [9.081, 6.858, 7.561], [5.008, 9.136, 5.12], [6.737, 5.06, 6.469], [6.078, 5.886, 9.643], [0.019, 10.274, 10.556], [10.376, 2.527, 1.474], [2.923, 9.078, 2.649], [2.272, 10.206, 7.381], [1.326, 2.378, 9.324], [0.297, 10.603, 4.158], [7.844, 5.23, 1.826], [9.426, 2.676, 7.194], [4.583, 5.778, 3.82], [5.7, 0.465, 1.729], [3.277, 8.886, 10.582]], "O": [[4.824, 5.214, 7.724], [8.678, 1.226, 0.709], [5.061, 2.195, 7.894], [7.654, 5.373, 8.289], [0.568, 10.697, 6.139], [3.505, 4.658, 2.478], [9.134, 10.094, 9.416], [4.109, 1.821, 2.389], [9.269, 9.781, 3.899], [0.689, 1.257, 0.09], [5.492, 1.637, 5.165], [10.729, 3.659, 5.594], [2.169, 0.181, 3.222], [3.258, 2.434, 10.862], [0.781, 5.622, 3.572], [5.839, 2.01, 0.116], [3.904, 9.564, 8.716], [2.106, 3.432, 7.706], [6.282, 3.637, 2.415], [3.53, 10.535, 5.739], [1.407, 2.667, 2.133], [2.812, 2.608, 5.023], [9.772, 5.996, 0.969], [6.169, 0.093, 8.979], [7.454, 2.896, 6.191], [3.978, 7.096, 9.536], [6.255, 6.287, 2.807], [1.001, 8.559, 3.444], [6.351, 10.174, 6.475], [4.37, 8.233, 1.358], [4.151, 10.889, 0.317], [7.24, 1.093, 3.108], [5.26, 4.339, 5.136], [6.705, 8.697, 3.915], [9.376, 3.922, 2.681], [1.85, 9.928, 0.858], [7.816, 2.278, 8.595], [0.709, 9.681, 8.698], [2.258, 8.146, 6.655], [9.327, 6.933, 3.551], [9.832, 7.067, 9.455], [4.4, 4.944, 10.788], [1.837, 6.053, 8.472], [7.659, 6.901, 6.025], [2.671, 0.88, 8.744], [3.643, 7.623, 4.128], [9.822, 9.182, 1.089], [10.346, 0.833, 2.731], [7.24, 7.102, 0.596], [7.86, 4.665, 4.547], [10.703, 1.457, 8.278], [6.895, 7.916, 9.075], [7.077, 4.447, 10.933], [9.591, 3.417, 10.66], [8.69, 0.682, 6.622], [1.769, 7.227, 0.534], [7.09, 9.831, 1.308], [10.242, 4.526, 8.175], [1.121, 4.378, 10.481], [9.377, 8.767, 6.624], [2.586, 5.472, 5.856], [5.077, 7.819, 6.781], [4.645, 10.291, 3.283], [10.683, 6.29, 6.041]], "Sn": [[2.588, 5.754, 10.394], [3.488, 6.786, 7.49], [8.677, 10.807, 2.246], [6.236, 8.1, 2.016], [6.825, 2.86, 4.198], [0.912, 4.841, 6.997], [10.049, 10.481, 7.592], [4.465, 1.126, 9.569], [6.733, 1.174, 7.158], [2.381, 1.059, 1.272], [10.226, 5.213, 10.123], [8.443, 8.272, 4.855], [9.837, 5.06, 4.339], [5.788, 9.213, 8.137], [3.766, 0.981, 4.334], [4.65, 3.49, 1.2], [7.746, 2.583, 10.49]]}}, "structure_relaxed_by_dft": {"cubic_cell_side_angstrom": 10.929, "positions_angstrom": {"In": [[3.924, 3.449, 6.66], [1.931, 3.895, 3.67], [8.444, 8.418, 10.455], [10.885, 7.377, 1.962], [1.505, 7.204, 4.986], [9.011, 6.903, 7.575], [5.003, 9.12, 5.1], [6.722, 5.051, 6.47], [6.099, 5.885, 9.652], [0.008, 10.289, 10.552], [10.377, 2.529, 1.48], [2.907, 9.058, 2.636], [2.272, 10.194, 7.377], [1.328, 2.388, 9.315], [0.294, 10.581, 4.152], [7.829, 5.207, 1.833], [9.415, 2.679, 7.194], [4.582, 5.772, 3.822], [5.695, 0.459, 1.728], [3.254, 8.899, 10.548]], "O": [[4.821, 5.201, 7.727], [8.677, 1.198, 0.69], [5.052, 2.167, 7.873], [7.657, 5.351, 8.289], [0.577, 10.661, 6.133], [3.498, 4.655, 2.477], [9.121, 10.083, 9.402], [4.11, 1.821, 2.391], [9.248, 9.776, 3.896], [0.689, 1.276, 0.096], [5.495, 1.616, 5.147], [10.724, 3.665, 5.584], [2.166, 0.181, 3.222], [3.254, 2.437, 10.849], [0.774, 5.642, 3.556], [5.833, 1.998, 0.108], [3.92, 9.559, 8.688], [2.101, 3.427, 7.691], [6.268, 3.628, 2.416], [3.538, 10.52, 5.739], [1.416, 2.675, 2.15], [2.813, 2.604, 5.021], [9.717, 6.006, 0.966], [6.175, 0.078, 8.964], [7.442, 2.896, 6.184], [3.977, 7.105, 9.529], [6.246, 6.275, 2.786], [0.989, 8.554, 3.442], [6.369, 10.147, 6.448], [4.346, 8.215, 1.33], [4.148, 10.862, 0.313], [7.247, 1.101, 3.088], [5.249, 4.32, 5.128], [6.69, 8.682, 3.885], [9.378, 3.917, 2.686], [1.839, 9.923, 0.853], [7.798, 2.279, 8.581], [0.726, 9.656, 8.712], [2.262, 8.134, 6.661], [9.308, 6.935, 3.545], [9.827, 7.062, 9.448], [4.4, 4.942, 10.775], [1.845, 6.034, 8.471], [7.619, 6.895, 6.006], [2.67, 0.876, 8.744], [3.627, 7.612, 4.117], [9.807, 9.17, 1.098], [10.346, 0.827, 2.718], [7.167, 7.089, 0.53], [7.845, 4.667, 4.534], [10.695, 1.449, 8.273], [6.962, 7.899, 8.983], [7.067, 4.423, 10.927], [9.58, 3.406, 10.655], [8.687, 0.683, 6.611], [1.758, 7.22, 0.567], [7.083, 9.805, 1.292], [10.25, 4.482, 8.188], [1.116, 4.388, 10.497], [9.339, 8.778, 6.616], [2.577, 5.46, 5.838], [5.072, 7.798, 6.758], [4.637, 10.267, 3.268], [10.654, 6.296, 6.046]], "Sn": [[2.587, 5.761, 10.402], [3.492, 6.772, 7.486], [8.673, 10.783, 2.236], [6.205, 8.082, 1.987], [6.815, 2.856, 4.195], [0.902, 4.845, 6.994], [10.047, 10.469, 7.589], [4.47, 1.112, 9.556], [6.732, 1.163, 7.139], [2.374, 1.068, 1.282], [10.202, 5.206, 10.118], [8.417, 8.267, 4.843], [9.821, 5.067, 4.339], [5.801, 9.191, 8.109], [3.759, 0.978, 4.329], [4.641, 3.485, 1.198], [7.739, 2.564, 10.479]]}}, "run_times": ["melt and quench on the learned potential PET-MAD-S 1.6, 6 runs (101 atoms): 7,774 to 11,897 s each on 4 vCPUs (Intel Xeon).", "r²SCAN response to a field in our DFT code, 4 runs (101 atoms): 29 to 35 s each on one H100."]}